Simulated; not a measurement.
{"formula": "CaP", "space_group": "P-62m", "property": "point defect", "of": {"defect": "Se on P's site", "site": ["P", "4h", "1/3", "2/3", 0.2007]}, "method": {"name": "HSE06 supercell at one k-point, with the atoms held where r²SCAN left them after a search in PBEsol, and corrected for its size", "program": "VASP 6.6.1, with our DFT code for the band gap and the permittivities, and pydefect 0.10.1 for the correction", "known_error": "Twenty donors' levels were 0.13 eV from measured ones on average, but the eight deeper than 0.1 eV were 0.3 off and the worst 1.2; it binds localised holes less deeply than our study in r²SCAN, by up to 2 eV in the widest gaps."}, "notes": ["Charges from +1 to −1 were calculated, in a supercell of 48 atoms whose images lie 9.5 Å apart. There, at one mean-value k-point, away from Γ, VASP relaxed eleven defect structures with PBEsol, and then, with r²SCAN, the best at each charge that the defect held. A relaxation stops, often at its first step in the second functional, once it is predicted to gain under 4 meV more in the first or 8 meV in the second, and that gain is counted. One that runs out of steps may have up to 50 meV left. The size correction (after Kumagai and Oba) uses a static permittivity of 10.0 to 15.3 by axis. Of two sites it is on the one that is lowest at a charge of +1, by 0.11 eV in PBEsol. Its other charges were started only there, and on another site its levels may differ.", "Only the nearest neighbours are listed, so longer bonds may be left out."], "values": {"host_band_gap_eV": 1.0, "stable_charges": [0, -1], "further_charges_may_be_stable": true, "transition_levels": [{"charges": "0/-1", "above_valence_band_eV": 0.22, "below_conduction_band_eV": 0.79}]}, "structure": {"cell": {"a": 7.638, "c": 5.724}, "sites": [["Ca", "3f", 0.3083, 0, 0], ["Ca", "3g", 0.6428, 0, 0.5], ["P", "2e", 0, 0, 0.3042], ["P", "4h", "1/3", "2/3", 0.2007]], "relaxed_in": "r²SCAN", "starting_structure": "a calculated one from the Materials Project"}, "ground_state": {"method": "r²SCAN", "program": "our DFT code", "energy_above_hull_meV_per_atom": 0, "magnetic_order": "none"}, "notes_on_the_results": {"notes": ["VASP then ran HSE06 on four of the defect's structures and on the perfect cell, with the atoms held. Those are the states that were stable in r²SCAN or might become so, and the hybrid hasn't tested any other charge. The valence-band top is the perfect cell's highest level, moved by r²SCAN's step from its k-point to the true top, and the gap of 1.0 eV is HSE06's by our DFT code.", "As the Fermi level rises through the gap, the defect's charge goes from 0 to −1. (0/−1) lies 0.22 eV above the valence-band top and 0.79 eV below the conduction-band bottom. No positive state was found to be stable in the gap (but no starting structure put a second hole into the first one's distortion).", "Counting from the valence-band top, the study from r²SCAN's energies, in the same gap, has (0/−1) at 0.20 eV. That study's energy at a charge of 0 isn't plain r²SCAN's, whose self-interaction tends to spread a carrier. The trapped hole's energy is taken from its orbital, as calculated in the same structure without that carrier.", "At a charge of 0, with one unpaired electron and 70% of the atoms' spin on one P and one Se, it has 2 P at 2.74 to 3.26 Å and 6 Ca at 2.93 to 2.96 Å, where P had 2 P at 2.30 to 3.43 Å and 6 Ca at 2.89 to 3.00 Å. At a charge of −1, it has 6 Ca at 2.89 to 2.91 Å and 2 P at 3.04 Å, where P had 1 P at 2.30 Å and 6 Ca at 2.89 to 3.00 Å, and lies 0.3 Å off the site.", "The remaining notes are on the crystal's structure and ground state.", "At its size, the gap in r²SCAN is typically 20 to 40% too narrow, by our tests, and can be under half the real one."]}, "run_times": {"this_property": ["Our DFT code, r²SCAN single point (12 atoms, 36 k-points): 12 s on 4 vCPUs (Intel Xeon).", "Our DFT code, HSE06 single point with band energies (12 atoms, 80 k-points, bands at 2 k-points): 78 s on 16 vCPUs (Intel Xeon).", "Our DFT code, r²SCAN single point with band energies (12 atoms, 80 k-points, bands at 4 k-points): 11 s on 4 vCPUs (Intel Xeon).", "Our DFT code, r²SCAN DFPT Γ-point phonons, permittivity and Born charges with their ground state (12 atoms, 96 k-points, 288-point k-mesh for the density and further k-points of its own for the field's response): 81 s on 16 vCPUs (AMD EPYC).", "pydefect, finite-size charge corrections, 20 runs: 2 to 6 s each on 4 vCPUs (AMD EPYC), summing to 63 s.", "Its runs, timed or not, include those on the perfect crystal, and the semilocal search for the defect's structures."]}}